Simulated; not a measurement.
{"formula": "Sc2Ir2Zn", "space_group": "Immm", "property": "orbital make-up of the electronic states", "method": {"name": "r²SCAN, with Löwdin's projections of the states", "program": "our DFT code", "known_error": "In our tests on 61 crystals, our DFT code and VASP agreed within 0.05 eV on a centre and 1 point on a share nine times in ten, but another choice of orbitals often changes a share by 10 to 60% of itself, and typically moves a centre by 0.1 eV, or by 0.3 for an early metal's d and 0.7 for a metal's p."}, "notes": ["Our DFT code projects the states on free atoms' orbitals, made orthogonal by Löwdin's method, and our own script averages over energy, so counts and shares are approximate.", "A shell's centre is the mean energy of the middle 80% of its filled states, over all its element's atoms, and its marks are the means around their 10% and 90% points. Its count includes its share of the bonds, so a formally empty shell has one too.", "In our tests against measurement (in arXiv:1505.05245 and arXiv:2007.11150), r²SCAN put the d states of Zn and Cd 1.6 to 3.2 eV too high.", "Energies are from the Fermi level, and states are counted down to −12 eV, or −17 for Sc 3d and Zn 3d. A shell may have gaps between its marks, so its centre is a mean and needn't be a level. Weight in a distant band can pull a mark far out, and the centre too.", "Densities of states are of both spins, and are converged to about 5%, except beside narrow peaks and in dips. Those at the Fermi level are averaged over about 0.1 eV, so beside a steep edge they take in its tail.", "The rest of the states lies in shells that aren't named, such as most elements' outer s, or in no orbital, as between the atoms. Most metals' empty p shells aren't projected on, so their neighbours' counts and shares take in part of that weight.", "The d shell of Sc is wide enough to take in part of the neighbours' states, so its weight in the filled states and at the Fermi level can be too high.", "These states are calculated without spin–orbit coupling, which would split Ir 5d."], "structure": {"cell": {"a": 4.06, "b": 5.662, "c": 7.614}, "sites": [["Sc", "4i", 0, 0, 0.2967], ["Ir", "4g", 0, 0.2699, 0], ["Zn", "2b", 0, 0.5, 0.5]], "relaxed_in": "r²SCAN", "starting_structure": "a calculated one from the Alexandria database"}, "values": {"filled_shells": {"Sc 3d": {"electrons_per_atom": 1.8, "centre_eV": -2.58, "lower_mark_eV": -4.8, "upper_mark_eV": -0.4}, "Ir 5d": {"electrons_per_atom": 8.3, "centre_eV": -2.79, "lower_mark_eV": -4.4, "upper_mark_eV": -1.2}, "Zn 3d": {"electrons_per_atom": 9.9, "centre_eV": -7.27, "lower_mark_eV": -7.5, "upper_mark_eV": -6.8}}, "states_at_the_fermi_level_per_eV_per_atom": 0.51, "mean_states_per_eV_per_atom_in_ranges_from_the_fermi_level": {"−1.5 to 0 eV": 0.54, "−0.3 to 0 eV": 0.51, "0 to 0.3 eV": 0.46, "0 to 1.5 eV": 0.65}, "shares_at_the_fermi_level_percent": {"Sc 3d": 42, "Ir 5d": 27, "Zn 3d": 1, "the rest": 30}, "states_at_the_fermi_level_per_eV_per_atom_of_its_element": {"Sc 3d": 0.54, "Ir 5d": 0.34, "Zn 3d": 0.016}}, "ground_state": {"method": "r²SCAN", "program": "our DFT code", "energy_above_hull_meV_per_atom": 82, "magnetic_order": "none"}, "notes_on_the_results": {"notes": ["Within 1.5 eV of the Fermi level the density of states, per eV and atom and averaged over about 0.1 eV, is highest (0.92) at +1.45 eV. Within 1.5 eV of the Fermi level it is lowest (0.42) at +0.25 eV."]}, "run_times": {"this_property": ["Our DFT code, r²SCAN single point with density of states (5 atoms, 11×11×11 k-mesh, 20×20×20 k-mesh for the density of states): 35 s on 16 vCPUs (Intel Xeon)."]}}